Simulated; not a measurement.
{"formula": "Ca4Fe3CrO10", "space_group": "P2_1/c", "property": "band gap", "method": {"name": "HSE06, without phonons or spin–orbit coupling", "program": "dft", "known_error": "In our tests on 44 magnetic insulators of 3d metals, HSE06 missed the measured gap, mostly an edge of absorption, by 0.7 eV on average, and was usually too wide."}, "notes": ["Excitations within a partly filled d shell can absorb light far below this gap.", "Coordinates of k are in the reciprocal axes of the conventional cell.", "The remaining notes are on the crystal's structure and ground state.", "r²SCAN+U can choose the wrong magnetic order, or give one to a crystal that really has none."], "values": {"band_gap_eV": 3.04, "gap_type": "direct", "valence_top_at": "zone-boundary point k = (0.5, 0.5, 0)", "conduction_bottom_at": "zone-boundary point k = (0.5, 0.5, 0)", "least_direct_gap_eV": 3.04, "sizes_of_the_largest_moments_within_atomic_spheres_μB": {"Fe": 3.97, "Cr": 2.33, "O": 0.18}}, "structure": {"cell": {"a": 5.587, "b": 5.425, "c": 15.642, "beta": 110.85}, "sites": [["Ca", "4e", 0.0845, 0.0262, 0.6076], ["Ca", "4e", 0.3711, 0.0256, 0.8927], ["Fe", "2a", 0, 0, 0], ["Fe", "4e", 0.3164, 0.5547, 0.7516], ["Cr", "2d", 0.5, 0, 0.5], ["O", "4e", 0.0641, 0.0298, 0.1423], ["O", "4e", 0.2497, 0.7299, 0.0179], ["O", "4e", 0.2874, 0.2319, 0.0178], ["O", "4e", 0.2917, 0.0253, 0.3637], ["O", "4e", 0.3762, 0.5977, 0.2499]], "relaxed_in": "r²SCAN+U (U = 2.5 eV on Fe and 1 eV on Cr)", "starting_structure": "a calculated one from the Materials Project"}, "ground_state": {"method": "r²SCAN+U", "program": "dft", "energy_above_hull_meV_per_atom": 9, "band_gap_eV": 1.79, "magnetic_order": "antiferromagnetic"}, "run_times": {"this_property": ["HSE06 single point with band energies (36 atoms, 18 k-points, bands at 6 k-points, spin-polarised): 1.8 min on 16 vCPUs (AMD EPYC)."]}}